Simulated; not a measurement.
{"series": "Bi on S's site in different crystals", "what_changes": "the host, in order of its band gap", "about": "These values are gathered from the members' own records, and the series may have further members that aren't given here. A pair of members is compared in the methods that have both. The methods disagree on it if two put it in opposite orders, each by more than any stated margin, and it's otherwise too close to tell if one is within that margin. Signs are counted likewise. A percentage is null where the mean size is within the margin. Agreement between methods doesn't show that they're right.", "quantities": [{"quantity": "the donor level, at which it stops being positive, in eV below the conduction-band bottom", "methods_and_checks": ["Each member is one guest atom in a supercell at one k-point, corrected for the cell's size, and usually by a larger cell in r²SCAN, which in narrow gaps has four. With VASP its structures were searched for in PBEsol and relaxed in r²SCAN, with rVV10 where that is named. The hybrids HSE06 and DD-RSH-CAM, in our DFT code, start mainly from those and from each other's, and r²SCAN's levels are set against HSE06's band edges, so the three aren't independent. Spin–orbit coupling is left out. Where an element has several sites, members may be on different ones. A value that isn't settled is left out, and the members' own records have further doubts. On 104 measured levels r²SCAN was 14% of the gap off on average, which passed our mark. It missed on 3d metals on a site and in Ge. On 105 measured levels HSE06 was 13% of the gap off on average, which passed our mark. It missed on 3d metals on a site, on interstitials and in Ge. On 98 measured levels DD-RSH-CAM was 16% of the gap off on average, which passed our mark. It missed on 3d metals on a site, on interstitials, in Ge, on single acceptors, on interstitial hydrogen and on 3d metals. The tests of the method as it's run here weren't blind: the calculation, and our rules for which values count, were refined after results on those cases had been seen, though nothing was fitted to them. In earlier blind tests against measurement, all three passed our mark on hydrogen and missed it on single donors, and r²SCAN passed it on 3d metals and missed it on single acceptors. A level in the gap is never negative, so the tally of signs says nothing here."], "members": [{"member": "PbS (Fm-3m)", "note": "It is (+3/−1) in HSE06. None was found in r²SCAN+rVV10 and DD-RSH-CAM.", "HSE06": 0.78}, {"member": "MoS2 (P6_3/mmc)", "note": "None was found in each method."}, {"member": "MoS2 (R3m)", "note": "None was found in each method. It has no larger supercell."}, {"member": "Ge4Se3S (P-1)", "note": "A spread carrier makes it less sure in HSE06 and DD-RSH-CAM.", "r²SCAN+rVV10": 1.15, "HSE06": 1.26, "DD-RSH-CAM": 1.18}, {"member": "WS2 (P6_3/mmc)", "note": "None was found in each method."}, {"member": "Ge4SeS3 (P-1)", "note": "It isn't settled in r²SCAN+rVV10.", "HSE06": 1.36, "DD-RSH-CAM": 1.25}, {"member": "HfS2 (P-3m1)", "r²SCAN+rVV10": 0.6, "HSE06": 0.61, "DD-RSH-CAM": 0.68}, {"member": "Sb2S3 (Pnma)", "note": "It is (+1/−1) in each method.", "r²SCAN+rVV10": 0.72, "HSE06": 0.73, "DD-RSH-CAM": 0.72}, {"member": "CdS (F-43m)", "r²SCAN": 1.1, "HSE06": 1.14, "DD-RSH-CAM": 1.36}, {"member": "CdS (P6_3mc)", "note": "It was also given starting structures that our other runs suggested, which other members may have lacked.", "r²SCAN+rVV10": 1.29, "HSE06": 1.31, "DD-RSH-CAM": 1.53}, {"member": "Zn4SeS3 (P-43m)", "r²SCAN": 1.87, "HSE06": 1.92, "DD-RSH-CAM": 2.19}, {"member": "ZnS (F-43m)", "r²SCAN": 2.16, "HSE06": 2.22, "DD-RSH-CAM": 2.51}], "agreement": {"margin": 0.05, "all methods": {"on_each_member's_sign": {"agree": 8, "disagree": 0}, "on_each_pair's_order": {"agree": 23, "disagree": 2, "too_close_to_tell": 3}}, "DD-RSH-CAM against HSE06": {"on_each_member's_sign": {"agree": 8, "disagree": 0}, "on_each_pair's_order": {"agree": 23, "disagree": 2, "too_close_to_tell": 3}, "mean_difference": 0.109, "mean_absolute_difference_as_percent_of_the_mean_size": 12.0, "mean_absolute_difference_in_changes_between_members_as_percent_of_their_mean_size": 30.1}, "r²SCAN+rVV10 against HSE06": {"on_each_member's_sign": {"agree": 4, "disagree": 0}, "on_each_pair's_order": {"agree": 5, "disagree": 0, "too_close_to_tell": 1}, "mean_difference": -0.0375, "mean_absolute_difference_as_percent_of_the_mean_size": 3.8, "mean_absolute_difference_in_changes_between_members_as_percent_of_their_mean_size": 11.8}, "r²SCAN against HSE06": {"on_each_member's_sign": {"agree": 3, "disagree": 0}, "on_each_pair's_order": {"agree": 3, "disagree": 0}, "mean_difference": -0.05, "mean_absolute_difference_as_percent_of_the_mean_size": 2.8, "mean_absolute_difference_in_changes_between_members_as_percent_of_their_mean_size": 1.9}}}, {"quantity": "the acceptor level, at which it turns negative, in eV above the valence-band top", "methods_and_checks": ["Each member is one guest atom in a supercell at one k-point, corrected for the cell's size, and usually by a larger cell in r²SCAN, which in narrow gaps has four. With VASP its structures were searched for in PBEsol and relaxed in r²SCAN, with rVV10 where that is named. The hybrids HSE06 and DD-RSH-CAM, in our DFT code, start mainly from those and from each other's, and r²SCAN's levels are set against HSE06's band edges, so the three aren't independent. Spin–orbit coupling is left out. Where an element has several sites, members may be on different ones. A value that isn't settled is left out, and the members' own records have further doubts. On 104 measured levels r²SCAN was 14% of the gap off on average, which passed our mark. It missed on 3d metals on a site and in Ge. On 105 measured levels HSE06 was 13% of the gap off on average, which passed our mark. It missed on 3d metals on a site, on interstitials and in Ge. On 98 measured levels DD-RSH-CAM was 16% of the gap off on average, which passed our mark. It missed on 3d metals on a site, on interstitials, in Ge, on single acceptors, on interstitial hydrogen and on 3d metals. The tests of the method as it's run here weren't blind: the calculation, and our rules for which values count, were refined after results on those cases had been seen, though nothing was fitted to them. In earlier blind tests against measurement, all three passed our mark on hydrogen and missed it on single donors, and r²SCAN passed it on 3d metals and missed it on single acceptors. A level in the gap is never negative, so the tally of signs says nothing here."], "members": [{"member": "PbS (Fm-3m)", "note": "It is (+3/−1) in HSE06. A hydrogen-like model gives it in r²SCAN+rVV10 and DD-RSH-CAM.", "r²SCAN+rVV10": 0.0, "HSE06": 0.02, "DD-RSH-CAM": 0.0}, {"member": "MoS2 (P6_3/mmc)", "note": "A hydrogen-like model gives it in HSE06.", "r²SCAN+rVV10": 0.27, "HSE06": 0.09, "DD-RSH-CAM": 0.11}, {"member": "MoS2 (R3m)", "note": "A hydrogen-like model gives it in HSE06 and DD-RSH-CAM. It has no larger supercell.", "r²SCAN+rVV10": 0.24, "HSE06": 0.08, "DD-RSH-CAM": 0.08}, {"member": "Ge4Se3S (P-1)", "note": "A spread carrier makes it less sure in HSE06 and DD-RSH-CAM.", "r²SCAN+rVV10": 0.31, "HSE06": 0.47, "DD-RSH-CAM": 0.48}, {"member": "WS2 (P6_3/mmc)", "r²SCAN+rVV10": 0.24, "HSE06": 0.09, "DD-RSH-CAM": 0.16}, {"member": "Ge4SeS3 (P-1)", "r²SCAN+rVV10": 0.53, "HSE06": 0.52, "DD-RSH-CAM": 0.54}, {"member": "HfS2 (P-3m1)", "r²SCAN+rVV10": 1.33, "HSE06": 1.35, "DD-RSH-CAM": 1.47}, {"member": "Sb2S3 (Pnma)", "note": "It is (+1/−1) in each method.", "r²SCAN+rVV10": 1.1, "HSE06": 1.1, "DD-RSH-CAM": 1.1}, {"member": "CdS (F-43m)", "r²SCAN": 1.58, "HSE06": 1.52, "DD-RSH-CAM": 1.89}, {"member": "CdS (P6_3mc)", "note": "It was also given starting structures that our other runs suggested, which other members may have lacked.", "r²SCAN+rVV10": 1.46, "HSE06": 1.45, "DD-RSH-CAM": 1.83}, {"member": "Zn4SeS3 (P-43m)", "r²SCAN": 1.69, "HSE06": 1.63, "DD-RSH-CAM": 2.04}, {"member": "ZnS (F-43m)", "r²SCAN": 1.87, "HSE06": 1.79, "DD-RSH-CAM": 2.25}], "agreement": {"margin": 0.05, "all methods": {"on_each_member's_sign": {"agree": 11, "disagree": 0, "too_close_to_tell": 1}, "on_each_pair's_order": {"agree": 61, "disagree": 0, "too_close_to_tell": 5}}, "DD-RSH-CAM against HSE06": {"on_each_member's_sign": {"agree": 11, "disagree": 0, "too_close_to_tell": 1}, "on_each_pair's_order": {"agree": 62, "disagree": 0, "too_close_to_tell": 4}, "mean_difference": 0.153, "mean_absolute_difference_as_percent_of_the_mean_size": 18.6, "mean_absolute_difference_in_changes_between_members_as_percent_of_their_mean_size": 25.8}, "r²SCAN+rVV10 against HSE06": {"on_each_member's_sign": {"agree": 8, "disagree": 0, "too_close_to_tell": 1}, "on_each_pair's_order": {"agree": 31, "disagree": 0, "too_close_to_tell": 5}, "mean_difference": 0.0344, "mean_absolute_difference_as_percent_of_the_mean_size": 13.7, "mean_absolute_difference_in_changes_between_members_as_percent_of_their_mean_size": 18.8}, "r²SCAN against HSE06": {"on_each_member's_sign": {"agree": 3, "disagree": 0}, "on_each_pair's_order": {"agree": 3, "disagree": 0}, "mean_difference": 0.0667, "mean_absolute_difference_as_percent_of_the_mean_size": 4.0, "mean_absolute_difference_in_changes_between_members_as_percent_of_their_mean_size": 7.4}}}, {"quantity": "formation energy from the elements at 0 K, with the Fermi level in mid-gap, in eV", "methods_and_checks": ["The guest comes from its element at 0 K, and any atom that it replaces returns to its own, so no compound limits their chemical potentials. The Fermi level is in the middle of HSE06's gap, and each method has its own lowest charge there. The elements have r²SCAN's structures and magnetic orders in each method, but for weak moments and moves worth under 0.05 eV, and any change that r²SCAN found in a larger supercell is added in each. Unless it's noted otherwise, the r²SCAN and rev-vdW-DF2 values are VASP's, shifted by our DFT code's difference from it on single points in r²SCAN. The HSE06 value comes from the same code and supercells as its levels, with no dispersion forces. The rev-vdW-DF2 value comes from single points in VASP on r²SCAN's structures and spins, at each charge within 0.5 eV of the lowest in r²SCAN. HSE06's and rev-vdW-DF2's formation energies haven't been checked against measurements."], "members": [{"member": "PbS (Fm-3m)", "r²SCAN+rVV10": 2.42, "HSE06": 2.37, "rev-vdW-DF2": 2.31}, {"member": "MoS2 (P6_3/mmc)", "r²SCAN+rVV10": 2.26, "HSE06": 2.17, "rev-vdW-DF2": 2.15}, {"member": "MoS2 (R3m)", "note": "It has no larger supercell.", "r²SCAN+rVV10": 2.25, "HSE06": 2.15, "rev-vdW-DF2": 2.15}, {"member": "Ge4Se3S (P-1)", "r²SCAN+rVV10": 1.79, "HSE06": 1.78, "rev-vdW-DF2": 1.76}, {"member": "WS2 (P6_3/mmc)", "r²SCAN+rVV10": 2.68, "HSE06": 2.61, "rev-vdW-DF2": 2.6}, {"member": "Ge4SeS3 (P-1)", "r²SCAN+rVV10": 1.97, "HSE06": 1.95, "rev-vdW-DF2": 1.94}, {"member": "HfS2 (P-3m1)", "note": "The charge in mid-gap is +1 in r²SCAN+rVV10, +3 in HSE06, +3 in rev-vdW-DF2.", "r²SCAN+rVV10": 3.54, "HSE06": 3.59, "rev-vdW-DF2": 3.28}, {"member": "Sb2S3 (Pnma)", "r²SCAN+rVV10": 1.5, "HSE06": 1.44, "rev-vdW-DF2": 1.51}, {"member": "CdS (F-43m)", "r²SCAN": 3.28, "HSE06": 3.33, "rev-vdW-DF2": 3.11}, {"member": "CdS (P6_3mc)", "note": "It was also given starting structures that our other runs suggested, which other members may have lacked.", "r²SCAN+rVV10": 3.34, "HSE06": 3.47, "rev-vdW-DF2": 3.23}, {"member": "Zn4SeS3 (P-43m)", "r²SCAN": 3.89, "rev-vdW-DF2": 3.78}, {"member": "ZnS (F-43m)", "r²SCAN": 4.18, "HSE06": 4.33, "rev-vdW-DF2": 4.07}], "agreement": {"margin": 0.1, "all methods": {"on_each_member's_sign": {"agree": 12, "disagree": 0}, "on_each_pair's_order": {"agree": 55, "disagree": 0, "too_close_to_tell": 2}}, "HSE06 against rev-vdW-DF2": {"on_each_member's_sign": {"agree": 11, "disagree": 0}, "on_each_pair's_order": {"agree": 53, "disagree": 0, "too_close_to_tell": 2}, "mean_difference": 0.0982, "mean_absolute_difference_as_percent_of_the_mean_size": 4.3, "mean_absolute_difference_in_changes_between_members_as_percent_of_their_mean_size": 16.3}, "r²SCAN+rVV10 against rev-vdW-DF2": {"on_each_member's_sign": {"agree": 9, "disagree": 0}, "on_each_pair's_order": {"agree": 34, "disagree": 0, "too_close_to_tell": 2}, "mean_difference": 0.0911, "mean_absolute_difference_as_percent_of_the_mean_size": 4.0, "mean_absolute_difference_in_changes_between_members_as_percent_of_their_mean_size": 11.6}, "r²SCAN against rev-vdW-DF2": {"on_each_member's_sign": {"agree": 3, "disagree": 0}, "on_each_pair's_order": {"agree": 3, "disagree": 0}, "mean_difference": 0.13, "mean_absolute_difference_as_percent_of_the_mean_size": 3.6, "mean_absolute_difference_in_changes_between_members_as_percent_of_their_mean_size": 6.3}}}]}